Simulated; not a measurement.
{"material": "amorphous Sb₁₆Te₆₉Se₁₅", "nominal_atomic_percent": {"Sb": 16.0, "Se": 15.0, "Te": 69.0}, "how_its_cells_were_made": "A learned potential (a NEP) cooled 6 melts of about 100 atoms (starting temperature 1200 K) at 0.7 K/ps, under 0.3 GPa, and another, PET-MAD, annealed them. VASP, in r²SCAN+rVV10 without spin, then relaxed each glass's atoms and volume at 0 K. The melts were cooled under a load, which was chosen to bring six trial glasses near their measured densities. So fast a quench leaves more disorder than a real glass has, and the composition may really crystallise or unmix.", "cells": 6, "density": {"method": "The volume that VASP's r²SCAN+rVV10 gave after the learned potential's quench.", "known_error": "It was about 4% under the measured density in 32 chalcogenide glasses and films.", "g_per_cm3": 5.67}, "thermal_conductivity": {"method": "Calculated by the harmonic theory of Allen and Feldman, in r²SCAN+rVV10 without spin, by our plane-wave PAW DFT code. That relaxed each cell's atoms again at its volume, to 0.003 eV/Å, and found its force constants by perturbation theory, at 300 eV and Γ. They were interpolated to 4×4×4 wavevectors, with the long-ranged forces of the Born charges. Those forces are left out in cells 1, 3, 4, 5 and 6, and the levels there are smeared by 0.05 eV. A mode's diffusivity sums its couplings to the others by the heat flux, and we gave that sum's delta function a Gaussian's standard deviation of 0.26 to 0.27 meV, which is four spacings of the lower half of the modes. The modes have Bose–Einstein statistics, and the structure is frozen at every temperature. Anharmonicity, the long free paths of sound waves, any electrons' heat and a film's interfaces are left out.", "known_error": "It usually reads low, and it failed its check on changes. For about 35 chalcogenide glasses and films at room temperature, it gave a median of about 0.75 of the measured value, and 0.6 to 1.15 for eight in ten. Most bulk selenides read about 0.7, as did Ge₂Sb₂Te₅, the best-measured film, while one laboratory's films and two Te-rich glasses mostly read high. It followed the changes among bulk Ge–Ga–Se glasses, but among like tellurides it did worse than assuming none. Other temperatures are unchecked, and many such glasses soften or crystallise below 600 K.", "numerical_tests": "In tests on about ten chalcogenide cells, another k-point moved the value at 300 K by up to 4%, and the recommended 500 eV by about 1% at most. Leaving out the Born charges' forces lowered it by 2 to 6%. VASP's force constants, with our own sum, gave 7% more in one cell. Twice the atoms moved GeSe₂'s by −1 ± 3%.", "cautions": ["Some of these results are doubtful; see the notes after them."], "at_300_k_w_per_m_k": 0.149, "its_standard_error_over_the_cells": 0.002, "by_cell_at_300_k_w_per_m_k": {"1": 0.151, "2": 0.141, "3": 0.151, "4": 0.156, "5": 0.146, "6": 0.146}, "thermal_diffusivity_at_300_k_mm2_per_s": 0.128, "by_temperature_w_per_m_k": {"100 K": 0.14, "150 K": 0.145, "200 K": 0.147, "250 K": 0.148, "300 K": 0.149, "400 K": 0.149, "500 K": 0.149, "600 K": 0.15}, "notes_on_the_results": {"cautions": ["In cells 1, 2, 3, 4 and 6, some interpolated modes away from Γ are imaginary, and are left out.", "Cell 3: Its response to a field was very uneven, or off by over 10% by the program's estimate, so it was run again without the field."]}}, "minimum_thermal_conductivity": {"method": "Cahill and Pohl's formula, for comparison, with the speeds of sound from Voigt's averages of VASP's r²SCAN+rVV10 elastic constants. For those a learned potential proposed how the ions follow a strain.", "known_error": "It reads high. For about 35 chalcogenides, the value at 300 K was a median 1.3 times the measured one, and 1.1 to 2.1 for eight in ten. Such cells' Young's moduli average about 14% under the measured ones, so the speeds are probably a little low.", "longitudinal_and_transverse_speeds_km_per_s": [2.17, 1.14], "at_300_k_w_per_m_k": 0.23, "at_high_temperature_w_per_m_k": 0.23}, "thermodynamics": {"method": "Our harmonic sums over the same r²SCAN+rVV10 modes of our DFT code, at constant volume.", "known_error": "They weren't checked against measurements. They leave out anharmonicity, expansion, the glass transition and the configurational entropy.", "heat_capacity_j_per_g_k": {"100 K": 0.176, "150 K": 0.192, "200 K": 0.199, "250 K": 0.202, "300 K": 0.204, "400 K": 0.206, "500 K": 0.207, "600 K": 0.208}, "vibrational_entropy_at_300_k_j_per_k_and_mole_of_atoms": 50.5, "zero_point_energy_mev_per_atom": 17.1}, "vibrations": {"method": "Our sums over the same harmonic r²SCAN+rVV10 modes and Allen–Feldman diffusivities of our DFT code, with the cells pooled. A participation ratio is 1 where all atoms share a mode's energy equally.", "known_error": "They weren't checked against measurements. In four cells of various glasses, VASP's wavenumbers agreed within about 5 cm⁻¹ (root mean square). So small a cell describes the lowest band poorly, and overstates a localised mode's participation ratio.", "columns": ["per cent of the modes", "their mean diffusivity in mm²/s", "per cent of the conductivity at 300 K", "their mean participation ratio at Γ", "per cent of the infrared intensity at Γ, by the Born charges of cell 2"], "by_wavenumber_per_cm": {"0 to 20": [4.2, 0.461, 15.3, 0.46, 1.7], "20 to 40": [13.7, 0.261, 28.5, 0.51, 6.3], "40 to 60": [16.7, 0.18, 23.8, 0.49, 11.0], "60 to 80": [15.6, 0.124, 15.2, 0.43, 11.7], "80 to 100": [10.7, 0.077, 6.5, 0.3, 11.2], "100 to 120": [7.2, 0.051, 2.9, 0.19, 15.4], "120 to 140": [8.2, 0.049, 3.1, 0.2, 13.4], "140 to 160": [9.8, 0.04, 3.0, 0.21, 8.8], "160 to 180": [7.7, 0.023, 1.3, 0.14, 9.4], "180 to 200": [3.2, 0.011, 0.3, 0.06, 5.5], "200 to 220": [2.8, 0.005, 0.1, 0.04, 5.5], "220 to 240": [0.2, 0.001, 0.0, 0.03, 0.0]}}, "run_times": ["r²SCAN+rVV10 relaxation, perturbation theory and Allen–Feldman sums in our DFT code, 5 runs (100 atoms): 3,009 to 3,534 s each on 16 vCPUs (AMD EPYC).", "r²SCAN+rVV10 relaxation, perturbation theory with a field and Allen–Feldman sums in our DFT code, 2 runs (100 atoms): 3,517 to 3,826 s each on 16 vCPUs (AMD EPYC)."]}